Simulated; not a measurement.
{"material": "amorphous Si₈₂Al₁₈ oxynitride with 23% N", "nominal_atomic_percent": {"Al": 6.63, "N": 14.52, "O": 48.62, "Si": 30.22}, "how_its_cells_were_made": "The learned potential PET-MAD-S 1.6 cooled 6 melts of about 102 atoms (starting temperature 3900 to 4400 K) at 86 to 96 K/ps, with its pressure corrected to DFT's, to 45% of their starting temperature, and then to 300 K in a few ps. VASP, in r²SCAN+rVV10 without spin, then relaxed each glass's atoms and volume at 0 K. Springs kept the hot anions from pairing. So fast a quench leaves more disorder than a real glass has, and the composition may really crystallise or unmix.", "cell": "Number 3 of 6. One cell's values scatter about the glass's.", "atoms_in_the_cell": {"Al": 6, "N": 14, "O": 48, "Si": 30}, "structure": {"method": "A learned potential's quench, last relaxed in r²SCAN+rVV10 by our DFT code.", "cubic_cell_side_angstrom": 11.256, "positions_angstrom": {"Al": [[3.79, 8.21, 1.35], [3.35, 6.7, 8.91], [6.62, 11.0, 8.07], [10.93, 0.75, 5.9], [4.38, 9.77, 9.81], [1.01, 10.07, 1.61]], "N": [[2.69, 2.58, 8.42], [0.22, 9.11, 3.03], [0.49, 2.34, 6.42], [4.29, 7.65, 2.98], [9.52, 8.98, 6.61], [0.44, 7.28, 5.53], [3.21, 2.52, 10.8], [9.72, 0.18, 10.74], [7.17, 1.1, 9.25], [5.38, 3.63, 9.22], [9.17, 10.11, 1.87], [6.52, 9.3, 2.44], [1.22, 4.7, 6.57], [0.59, 9.46, 11.05]], "O": [[9.58, 6.28, 6.94], [9.11, 1.49, 1.96], [3.68, 10.82, 6.11], [5.53, 9.3, 4.97], [10.67, 4.08, 4.31], [3.51, 0.02, 9.81], [9.63, 0.43, 6.98], [5.08, 0.41, 4.08], [9.67, 7.32, 1.91], [7.74, 3.33, 10.63], [1.71, 7.0, 3.23], [1.01, 0.78, 9.88], [3.88, 2.69, 3.92], [2.13, 6.97, 7.72], [7.8, 0.16, 3.85], [8.28, 5.34, 4.45], [6.28, 0.14, 6.45], [4.96, 6.3, 8.32], [7.56, 7.84, 0.35], [0.21, 0.33, 1.49], [6.51, 7.11, 4.28], [4.75, 3.56, 1.58], [7.07, 5.7, 9.78], [2.69, 9.6, 1.11], [10.27, 1.1, 4.34], [5.84, 4.56, 3.77], [2.32, 9.09, 4.68], [5.59, 9.77, 8.67], [10.9, 10.11, 8.66], [9.07, 5.58, 0.13], [9.45, 3.89, 6.33], [3.06, 6.39, 5.32], [0.98, 10.88, 6.01], [7.16, 4.93, 7.36], [3.35, 5.07, 3.1], [3.85, 1.09, 1.82], [8.25, 2.75, 4.08], [3.03, 5.1, 9.59], [5.73, 1.78, 0.05], [9.3, 4.6, 8.92], [2.58, 7.27, 0.44], [2.46, 0.37, 3.93], [8.28, 10.24, 8.69], [8.78, 8.8, 3.88], [7.37, 5.9, 2.07], [7.2, 10.43, 11.18], [5.07, 8.92, 0.19], [3.07, 8.51, 9.65]], "Si": [[8.32, 4.77, 10.23], [10.26, 7.63, 6.38], [8.77, 5.0, 7.45], [8.42, 6.69, 1.11], [8.91, 1.33, 3.57], [2.55, 1.29, 9.76], [9.63, 10.23, 7.66], [9.89, 8.76, 2.65], [2.32, 10.62, 5.24], [4.49, 3.96, 3.11], [8.15, 11.21, 10.07], [1.76, 6.37, 6.31], [9.06, 3.99, 4.62], [9.88, 0.27, 1.2], [1.66, 3.14, 7.28], [3.65, 3.63, 9.54], [5.67, 8.36, 3.67], [6.04, 5.17, 8.63], [6.94, 5.73, 3.61], [11.21, 3.81, 5.82], [11.22, 10.76, 10.1], [6.65, 9.14, 0.71], [4.36, 2.21, 0.76], [6.49, 2.44, 10.03], [3.18, 6.55, 3.69], [3.8, 1.13, 3.44], [7.95, 10.0, 3.09], [1.08, 8.19, 4.13], [2.02, 8.62, 10.99], [5.19, 10.81, 5.46]]}}, "density": {"method": "The volume that VASP's r²SCAN+rVV10 gave after the learned potential's quench.", "known_error": "It was 4% from the measured density (root mean square) in 45 oxide glasses and dense films.", "g_per_cm3": 2.29}, "thermal_conductivity": {"method": "Calculated by the harmonic theory of Allen and Feldman, in r²SCAN+rVV10 without spin, by our plane-wave PAW DFT code. That relaxed the cell's atoms again at its volume, to 0.003 eV/Å, and found its force constants by perturbation theory, at 500 eV and Γ. They were interpolated to 4×4×4 wavevectors, with the long-ranged forces of the Born charges. A mode's diffusivity sums its couplings to the others by the heat flux, and we gave that sum's delta function a Gaussian's standard deviation of 1.6 meV, which is four spacings of the lower half of the modes. The modes have Bose–Einstein statistics, and the structure is frozen at every temperature. Anharmonicity, the long free paths of sound waves, any electrons' heat and a film's interfaces are left out.", "known_error": "It usually reads low, and it failed its check on films. For about 55 bulk oxide glasses at room temperature, it gave a median 0.8 of the measured value, and 0.65 to 1.1 for eight in ten. About a quarter of those were measured as diffusivities, which we multiplied by our own heat capacities. For 19 oxide and nitride films the median was 0.8 too, but that range was 0.5 to 1.6, and it predicted the changes between one laboratory's films no better than assuming none. In–Zn and In–Ga–Zn oxides read 0.45 to 0.75, and no oxide of Hf or Zr could be checked. Other temperatures are nearly unchecked, and the cold values can be much lower still, as Si₃N₄'s was at 100 K.", "at_300_k_w_per_m_k": 0.884, "along_x_y_and_z_at_300_k_w_per_m_k": [0.927, 0.945, 0.78], "by_temperature_w_per_m_k": {"100 K": 0.419, "150 K": 0.596, "200 K": 0.722, "250 K": 0.814, "300 K": 0.884, "400 K": 0.98, "500 K": 1.04, "600 K": 1.08}}, "dielectric_response": {"method": "Perturbation theory in r²SCAN+rVV10 by our DFT code, on a shifted 2×2×2 mesh, with the ions' part from the harmonic modes at Γ. One soft mode can dominate that part in a cell.", "known_error": "These weren't themselves checked against measurements. In 356 oxide cells both constants were a median 2% above those of a method in VASP, whose static constant erred by about 25% against measured oxides. That one was 1.6 to 1.8 times too high for five of nine films with much La or Zr, and only 0.4 to 0.6 of the four highest measured constants, those of Nb₂O₅, SrTa₂O₆, LaLuO₃ and a bismuth borate.", "electronic_dielectric_constant": 2.45, "static_dielectric_constant": 4.5, "mean_born_charges_e": {"Al": 2.62, "N": -1.98, "O": -1.65, "Si": 3.04}}, "run_times": ["r²SCAN+rVV10 relaxation, perturbation theory with a field and Allen–Feldman sums in our DFT code (98 atoms): 377 s on 16 vCPUs (AMD EPYC)."]}